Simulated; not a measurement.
{"formula": "CeAg2Si2", "space_group": "I4/mmm", "property": "a calculation that gave no result", "of": {"calculation": "magnetocrystalline anisotropy", "settings": {"functional": "r2SCAN", "self-consistent": false}}, "method": {"name": "magnetocrystalline anisotropy, for the crystal as relaxed in r²SCAN", "program": "dft"}, "notes": ["The remaining notes are on the crystal's structure and ground state.", "r²SCAN leaves the 4f electron of trivalent Ce at the Fermi level, which can make an insulator a metal. A partly filled 4f shell has several states in r²SCAN, and a calculation can end in one that is up to 0.1 eV per atom above the lowest.", "r²SCAN can give a metal moments that are too large, or that the real one lacks, and can choose the wrong order."], "caution": "The crystal's structure or ground state is in some doubt; see the notes after the results.", "structure": {"cell": {"a": 4.239, "c": 10.719}, "sites": [["Ce", "2a", 0, 0, 0], ["Ag", "4d", 0, 0.5, 0.25], ["Si", "4e", 0, 0, 0.3915]], "relaxed_in": "r²SCAN", "starting_structure": "a measured one from the Crystallography Open Database"}, "ground_state": {"method": "r²SCAN", "program": "dft", "energy_above_hull_meV_per_atom": 0, "magnetic_order": "antiferromagnetic", "kind_of_order_is_decided_in_this_method": false}, "notes_on_the_results": {"notes": ["The anisotropy is not settled, since the spins' response to spin–orbit coupling could not be solved.", "The remaining notes are on the crystal's structure and ground state.", "The magnetic order is undecided, since the states that were compared may fill their orbitals differently."]}, "run_times": {"this_calculation": ["r²SCAN single point with force-theorem magnetic anisotropy, stopped by an error (10 atoms, 256 k-points, spin-polarised): 86 s on 16 vCPUs (AMD EPYC)."]}}